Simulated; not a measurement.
{"formula": "Na3SiO3(OH)·H2O", "space_group": "P2_1/c", "property": "effective masses", "method": {"name": "r²SCAN without spin–orbit coupling or phonons, as the bare bands' conductivity masses, averaged over each edge's carriers at 300 K", "program": "The DFT code and BoltzTraP2 26.3.1", "known_error": "We have no test on bands as narrow as its holes', whose masses depend strongly on the functional, and whose real carriers often hop as small polarons, while in our tests the electrons' masses of 12 semiconductors were 8% off HSE06's."}, "notes": ["A carrier's mass is the harmonic mean over directions.", "The distance to the next band is the least at one k-point, among the states within 0.1 eV of the edge.", "A density-of-states mass gives the effective density of states at 300 K, and can lie under the conductivity mass where a band isn't parabolic.", "Values are capped at 50 mₑ. A heavier mass is only rough, and the interpolation's noise can make it far too light.", "Coordinates of k are in the reciprocal axes of the conventional cell.", "The remaining notes are on the crystal's structure and ground state.", "The gap in r²SCAN is typically 20 to 30% too narrow, by our tests."], "caution": "Some of these results are doubtful; see the notes after them.", "values": {"electron_mass_mₑ": 0.48, "electron_masses_by_direction_mₑ": {"at 3° from [10−1]": 0.47, "across that direction": 0.49}, "electron_density_of_states_mass_mₑ": 0.48, "effective_density_of_conduction_states_at_300_K_per_cm3": 8.3e+18, "conduction_bottom_at": "Γ", "distance_to_the_next_conduction_band_eV": 1.5, "hole_mass_mₑ": 28, "hole_masses_by_direction_mₑ": {"at 5° from the normal to the ab plane": 21, "along b": 22, "at 5° from a": "over 50"}, "hole_density_of_states_mass_mₑ": 14, "effective_density_of_valence_states_at_300_K_per_cm3": 1.3e+21, "valence_top_at": "zone-boundary point k = (0.5, 0, 0)", "distance_to_the_next_valence_band_eV": 0.0}, "structure": {"cell": {"a": 7.826, "b": 5.939, "c": 11.108, "beta": 105.38}, "sites": [["Na", "4e", 0.0204, 0.2437, 0.0607], ["Na", "4e", 0.2459, 0.0127, 0.8331], ["Na", "4e", 0.3999, 0.1923, 0.5671], ["H", "4e", 0.0136, 0.6165, 0.1726], ["H", "4e", 0.158, 0.026, 0.285], ["H", "4e", 0.4257, 0.0944, 0.3314], ["Si", "4e", 0.3095, 0.7092, 0.636], ["O", "4e", 0.0704, 0.1511, 0.2768], ["O", "4e", 0.1892, 0.5627, 0.1084], ["O", "4e", 0.2309, 0.5126, 0.537], ["O", "4e", 0.3355, 0.6384, 0.7817], ["O", "4e", 0.4873, 0.2275, 0.3819]], "relaxed_in": "r²SCAN", "starting_structure": "a measured one from the Crystallography Open Database"}, "ground_state": {"method": "r²SCAN", "program": "dft", "energy_above_hull_meV_per_atom": 1, "magnetic_order": "none"}, "notes_on_the_results": {"notes": ["Holes, whose edge lies at the zone-boundary point k = (0.5, 0, 0): 20.7 mₑ at 5° from the normal to the ab plane, 21.7 along b and 75 at 5° from a, with a harmonic mean of 27.8. Their density-of-states mass, with all bands and valleys, is 13.9 mₑ. At the edge's own wavevector, the next band lies 0.08 eV lower. Among the states within 0.1 eV of the edge, that vertical distance falls to zero.", "A check of the slopes at some points suggests that the interpolation makes the holes about 11% too heavy."]}, "run_times": {"this_property": ["r²SCAN single point with band energies, 5 runs (48 atoms, 24 k-points): from 21 s (bands at 39 k-points) to 57 s (bands at 320 k-points) on 16 vCPUs (AMD EPYC), summing to 3.0 min.", "BoltzTraP2, band interpolation and Boltzmann transport (48 atoms, 9 bands, 287 irreducible k-points): 6 s on 4 vCPUs (AMD EPYC).", "Together these used 49 vCPU-minutes."]}}